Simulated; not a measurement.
{"formula": "CuSbAsO6", "space_group": "C2/c", "property": "Mössbauer parameters", "of": {"nucleus": "121Sb"}, "method": {"name": "r²SCAN", "program": "dft", "known_error": "In our tests its isomer shifts missed 16 measured ones by 0.5 mm/s on average, and its quadrupole couplings missed 83 measured ones of various elements, three of them Sb's, by 10% in the median."}, "notes": ["The parameters are for atoms at rest. Velocities are for the γ ray of 37.13 keV. They are calculated without the U, on the structure and in the magnetic order that r²SCAN+U gave. The coupling is eQVzz, for the ground level's tabulated quadrupole moment Q of −543 mb (Stone, IAEA, INDC(NDS)-0833, 2021).", "The hyperfine field rests on the calculated magnetic order, leaves out its orbital and dipolar parts, and isn't given as a value. At Sb in Pd₂MnSb it was 15% too large (Phys. Rev. C 13, OSTI 7362589).", "The isomer shift is against InSb, from the density at the nucleus by a straight line that is fitted to the measured shifts of 16 sites. In our tests that line put InSb itself at +0.47 mm/s, and not at zero. How well it ranks similar crystals hasn't been tested.", "Spin–orbit coupling is left out, which can move the gradients at and beside Sb. In our tests it moved some heavy elements' by next to nothing, and Bi's in Bi₂Se₃ by over half.", "The gradients are those of the magnetic state, whose order, uneven filling of the orbitals or slight distortion can give a site a gradient or an asymmetry that the structure's symmetry forbids.", "Where the asymmetry is near 1, the signs and Vzz's axis say little.", "The remaining notes are on the crystal's structure and ground state.", "In our tests on ten oxides and oxychlorides of divalent Cu, the gap in r²SCAN with a U missed measured ones by 0.4 eV on average, and was from 1.0 too narrow to 0.4 too wide.", "r²SCAN+U can choose the wrong magnetic order, or give one to a crystal that really has none.", "With a U, an order of the d orbitals can distort a crystal far more than it really does."], "caution": "The crystal's structure or ground state is in some doubt; see the notes after the results.", "structure": {"cell": {"a": 4.933, "b": 8.784, "c": 8.988, "beta": 90.25}, "sites": [["Cu", "4a", 0, 0, 0], ["Sb", "4e", 0, 0.3076, 0.25], ["As", "4e", 0, 0.6381, 0.25], ["O", "8f", 0.1469, 0.485, 0.3634], ["O", "8f", 0.1651, 0.2172, 0.8623], ["O", "8f", 0.1899, 0.1475, 0.3697]], "relaxed_in": "r²SCAN+U (U = 3 eV on Cu)", "starting_structure": "a calculated one from the Alexandria database"}, "values": {"sites": {"Sb": {"isomer_shift_mm_per_s": 7.83, "quadrupole_coupling_mm_per_s": -4.19, "Vzz_1e21_V_per_m2": 9.55, "asymmetry": 0.91, "Vzz_axis": "at 77° to its shortest bond (to O)", "contact_hyperfine_field_T": null}}}, "ground_state": {"method": "r²SCAN+U", "program": "dft", "energy_above_hull_meV_per_atom": 58, "magnetic_order": "antiferromagnetic"}, "notes_on_the_results": {"notes": ["At Sb the calculation gives a contact hyperfine field of zero.", "By Löwdin's projections, Sb's valence shell holds 0.99 s and 1.74 p electrons, of which the p orbital along the axis of Vzz holds 0.57 electrons, and the two across it 0.59 each on average. These counts move charge from anions to cations, so they compare only between sites with like neighbours, and to about 0.03 electron. In our tests an imbalance of under 0.2 electron followed the gradient poorly. In a few test crystals an s electron was worth about −19 mm/s of shift, and a p electron +1.", "The remaining notes are on the crystal's structure and ground state.", "The crystal's relaxation began in space group P-31c with 18 atoms in the primitive cell, and didn't keep that symmetry.", "The electrons with a U may settle in several states, and this is the lowest that a search found in this cell."]}, "run_times": {"this_property": ["r²SCAN single point, 3 runs (36 atoms, spin-polarised): from 24 s (24 k-points) to 72 s (90 k-points) on 16 vCPUs (AMD EPYC), summing to 2.5 min.", "r²SCAN single point with electric field gradients (36 atoms, 90 k-points, spin-polarised): 48 s on 16 vCPUs (AMD EPYC).", "Together these used 52 vCPU-minutes."]}}